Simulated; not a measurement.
{"formula": "Sr3Pd2Cu4", "space_group": "C2/m", "property": "plasma frequency and Fermi velocity", "method": {"name": "r²SCAN", "program": "The DFT code and BoltzTraP2 26.3.1", "known_error": "In our tests on 28 metals, its plasma frequencies missed the measured ones by 13% in the median and were mostly too high, most of all in the magnets Fe and FeSn, at 1.7 and 2.6 times the measured."}, "notes": ["BoltzTraP2 interpolated the bands from 5521 irreducible k-points. The sums over the Fermi surface are at 300 K, without spin–orbit coupling. The plasma frequency is Drude's, unscreened. All electrons are taken to have one mean free path λ, which isn't calculated. Correlations that make electrons heavier are left out."], "values": {"plasma_frequency_eV": 4.65, "rms_fermi_velocity_1e5_m_per_s": 7.17, "resistivity_times_mean_free_path_1e-16_ohm_m2": 16.9, "lowest_plasma_frequency_eV": 3.67, "highest_plasma_frequency_eV": 5.11, "resistivity_times_mean_free_path_along_best_axis_1e-16_ohm_m2": 13.7, "resistivity_times_mean_free_path_along_worst_axis_1e-16_ohm_m2": 28.9}, "structure": {"cell": {"a": 11.266, "b": 4.272, "c": 8.558, "beta": 101.99}, "sites": [["Sr", "2a", 0, 0, 0], ["Sr", "4i", 0.3314, 0, 0.3363], ["Pd", "4i", 0.3896, 0, 0.7258], ["Cu", "4i", 0.0514, 0, 0.3911], ["Cu", "4i", 0.2755, 0, 0.9488]], "relaxed_in": "r²SCAN", "starting_structure": "a calculated one from the Alexandria database"}, "ground_state": {"method": "r²SCAN", "program": "dft", "energy_above_hull_meV_per_atom": 46, "magnetic_order": "none"}, "notes_on_the_results": {"notes": ["The plasma frequency is 5.11 eV along b, 5.03 at 12° from [10−1] and 3.67 at 4° from [101], with a root mean square of 4.65. On their own k-mesh, these sums have 0.36 states per eV and atom at the Fermi level.", "The resistivity times λ is 13.7 × 10⁻¹⁶ Ω m² along b, 14.3 at 12° from [10−1] and 28.9 at 4° from [101], with a harmonic mean of 16.9."]}, "run_times": {"this_property": ["r²SCAN single point with band energies, 15 runs (9 atoms, 240 k-points): from 13 s (bands at 121 k-points) to 38 s (bands at 920 k-points) on 16 vCPUs (AMD EPYC), summing to 6.3 min.", "BoltzTraP2, band interpolation and Boltzmann transport, 4 runs (9 atoms, 5 bands): from 8 s (319 irreducible k-points) to 28 s (2,023 irreducible k-points) on 4 vCPUs (AMD EPYC), summing to 55 s.", "BoltzTraP2, band interpolation and Boltzmann transport (9 atoms, 5 bands, 5,521 irreducible k-points): 78 s on 32 vCPUs (AMD EPYC).", "Together these used 2.4 vCPU-hours."]}}